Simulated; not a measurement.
{"formula": "Na2HPO4", "space_group": "P2_1", "property": "spin–orbit splittings at the band edges", "method": {"name": "r²SCAN with spin–orbit coupling", "program": "dft", "known_error": "In our tests on 11 semiconductors with no atom heavier than tellurium, r²SCAN's split-off energies were typically 5% under the measured ones (in Carrier and Wei, arXiv:cond-mat/0403409), while its gaps are usually too narrow, and its spin splittings have had only one test against measurement (Sakano et al., arXiv:1205.3005)."}, "notes": ["The bands, and so the gap, were made self-consistent with spin–orbit coupling, with no atom moved.", "Coordinates of k are in the reciprocal axes of the conventional cell.", "The remaining notes are on the crystal's structure and ground state.", "The gap in r²SCAN is typically 20 to 30% too narrow, by our tests."], "structure": {"cell": {"a": 5.407, "b": 6.828, "c": 5.448, "beta": 116.16}, "sites": [["Na", "2a", 0.0026, 0, 0.4919], ["Na", "2a", 0.3893, 0.2496, 0.2799], ["H", "2a", 0.0383, 0.5204, 0.0364], ["P", "2a", 0.3381, 0.7616, 0.1175], ["O", "2a", 0.2141, 0.9379, 0.2012], ["O", "2a", 0.214, 0.5689, 0.1985], ["O", "2a", 0.2378, 0.7542, 0.8096], ["O", "2a", 0.3531, 0.2506, 0.7106]], "relaxed_in": "r²SCAN", "starting_structure": "a calculated one from the Alexandria database"}, "values": {"r²SCAN_gap_without_the_coupling_eV": 5.65, "r²SCAN_gap_with_the_coupling_eV": 5.65, "valence_top_at": "zone-boundary point k = (0.5, 0, −0.5)", "conduction_bottom_at": "Γ", "valence_spin_splitting_meV": 0, "valence_spin_splitting_coefficient_α_eV_Å": "under 0.05", "conduction_spin_splitting_meV": 0, "conduction_spin_splitting_coefficient_α_eV_Å": "under 0.05"}, "ground_state": {"method": "r²SCAN", "program": "dft", "energy_above_hull_meV_per_atom": 0, "magnetic_order": "none"}, "notes_on_the_results": {"notes": ["Without the coupling, neither edge is a threefold level that lies clear of the other bands, so no split-off energy is given.", "Spins at the valence edge: the band's two branches lie within 1 meV of each other. Near the zone-boundary point k = (0.5, 0, −0.5) they have no splitting that is linear in k, or one with a coefficient under 0.05 eV Å. The fit gives about 0.009, which is too small to be resolved here.", "Spins at the conduction edge: the band's two branches lie within 1 meV of each other. Near Γ they have no splitting that is linear in k, or one with a coefficient under 0.05 eV Å."]}, "run_times": {"this_property": ["r²SCAN+SOC single point with band energies (16 atoms, 60 k-points, with a search for the band edges over many further k-points): 36 s on 16 vCPUs (Intel Xeon)."]}}